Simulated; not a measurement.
{"formula": "Nb2V3Mo", "space_group": "R-3m", "property": "Bader charges", "method": {"name": "r²SCAN, with Bader's analysis of the density", "program": "our DFT code", "known_error": "In our tests on over 100 crystals, our DFT code's and VASP's mean charges of an element differed by 0.01 e in the median, and by about 0.3 e at most, in perchlorates, where our DFT code's match a calculation with all the electrons."}, "notes": ["A Bader charge is not an oxidation state: in a salt it's usually smaller, and in an alloy it also counts how the atoms share the space.", "Our own script averages the atoms' charges, and gives any maximum of the density on a bond between two like atoms of a non-metal or metalloid to those atoms.", "Electrons between the atoms, as in an electride, count as an atom's unless the density has a maximum there."], "structure": {"cell": {"a": 5.123, "c": 12.352}, "sites": [["Nb", "6c", 0, 0, 0.3756], ["V", "9d", 0.5, 0, 0.5], ["Mo", "3a", 0, 0, 0]], "relaxed_in": "r²SCAN", "starting_structure": "a calculated one from the Alexandria database"}, "values": {"mean_charges_e": {"Nb": 0.59, "V": 0.07, "Mo": -1.4}, "mean_basin_volumes_Å3": {"Nb": 16.7, "V": 13.2, "Mo": 20.4}}, "ground_state": {"method": "r²SCAN", "program": "our DFT code", "energy_above_hull_meV_per_atom": 0, "magnetic_order": "none"}, "run_times": {"this_property": ["Our DFT code, r²SCAN single point with Bader charges (6 atoms, 1,024 k-points): 25 s on 4 vCPUs (AMD EPYC)."]}}